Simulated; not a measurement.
{"formula": "B6O", "space_group": "R-3m", "property": "the elastic constants, and the bulk, shear and Young's moduli, in a hybrid", "method": {"name": "small strains in a hybrid, starting from the crystal as relaxed in PBE0", "program": "dft", "run_in": "PBE0", "as_run": ["The DFT code strained the relaxed crystal in PBE0. Its stresses are corrected for a coarse k-mesh by runs of r²SCAN."], "in_general": "The crystal is strained slightly along each independent direction, in the hybrid that relaxed it and its own magnetic order. Each cell's atoms are relaxed on a coarse k-mesh, and r²SCAN's change of stress on a fine one corrects for that, except in a magnetic or correlated insulator, or where a strain nearly closes r²SCAN's gap. The moduli are Hill's means at 0 K. The DFT code relaxes the crystal and each strained cell's atoms, and gives the stresses. Our own scripts combine them and fit the constants."}, "notes": ["The DFT code strained the relaxed crystal in PBE0. Its stresses are corrected for a coarse k-mesh by runs of r²SCAN."], "structure": {"cell": {"a": 5.358, "c": 12.26}, "sites": [["B", "18h", 0.1104, 0.8896, 0.3876], ["B", "18h", 0.1578, 0.8422, 0.1405], ["O", "6c", 0, 0, 0.1223]], "relaxed_in": "PBE0", "starting_structure": "a measured one from the Crystallography Open Database"}, "values": {"bulk_modulus_in_GPa": 242, "shear_modulus_in_GPa": 223, "Young's_modulus_in_GPa": 511}, "notes_on_the_results": {"notes": ["Elastic constants in GPa (atoms relaxed under strains of about 1%, x along a and y in the plane of a and b): C₁₁ = 627, C₁₂ = 132, C₁₃ = 50.1, C₃₃ = 489, C₄₄ = 190, C₁₄ = 24.6.", "A polycrystal, by Hill's mean: bulk modulus 242 GPa, shear modulus 223 GPa, Young's modulus 511 GPa, Poisson's ratio 0.15.", "Held at the hybrid's lattice and not its own, and with its atoms relaxed, r²SCAN gives a bulk modulus of 243 GPa and a shear modulus of 221 GPa."]}, "run_times": {"this_calculation": ["r²SCAN relaxation in a fixed cell for the elastic constants (14 atoms, 6×6×6 k-mesh, 4 steps): 8 s on 4 vCPUs (AMD EPYC).", "r²SCAN relaxation in a fixed cell for the elastic constants, 4 runs (14 atoms, 6×6×6 k-mesh, 4 steps): 4 to 10 s each on 16 vCPUs, summing to 24 s.", "PBE0 relaxation in a fixed cell for the elastic constants, 4 runs (14 atoms, 4×4×4 k-mesh): from 6 s to 14 s (both of those: 2 steps) on 16 vCPUs, summing to 37 s.", "r²SCAN single point for the elastic constants, 8 runs (14 atoms): from 4 s (4×4×4 k-mesh) to 6 s (6×6×6 k-mesh) on 4 vCPUs (AMD EPYC), summing to 40 s.", "Together these used 19 vCPU-minutes."]}}